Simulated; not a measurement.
{"formula": "Mo(PO4)F", "space_group": "C2/m", "property": "magnetic ordering temperature, exchange couplings and magnons", "method": {"name": "r²SCAN+U (U = 2.7 eV on Mo) fit to collinear orders' energies, with a classical Monte Carlo", "program": "The DFT code and UppASD 6.0.2", "known_error": "On oxides and fluorides with a U it was mostly too low, and came within a quarter of the measured ordering temperature for 7 of 9 in our first test but only 1 of 11 in a second, where it gave 0.1 to 2 times the measured one, and it was far too high for a ferromagnetic iodide."}, "notes": ["These values belong to the calculated collinear order, which may well not be the real one, and another order would have others.", "The couplings are from the energies of collinear orders, with the relaxed crystal held. 16 runs were made, in cells of up to 28 atoms. The k-meshes have 30 to 63 points.", "The model leaves out anisotropy, which can hold a collinear order against a small gain.", "The Curie–Weiss temperature is much rougher than an ordering temperature, and can have the wrong sign where couplings compete.", "A coupling's neighbours are the number of such pairs that an atom of its first site has, on average.", "With the same couplings, quantum spins S would have mean-field and Curie–Weiss temperatures (S + 1)/S times as large as these classical ones.", "With a U the couplings and magnons may still be too strong. Classical spins order too low, which can hide that in the temperature.", "The remaining notes are on the crystal's structure and ground state.", "The gap in r²SCAN+U may be too narrow, but a U on Mo or W can also open a gap in a crystal that is really a metal.", "r²SCAN+U can choose the wrong magnetic order, or give one to a crystal that really has none."], "caution": "Some of these results are doubtful; see the notes after them.", "structure": {"cell": {"a": 8.286, "b": 6.354, "c": 7.863, "beta": 117.68}, "sites": [["Mo", "4i", 0.1833, 0, 0.2117], ["P", "4i", 0.3654, 0, 0.6941], ["O", "4i", 0.2188, 0, 0.4859], ["O", "4i", 0.444, 0, 0.2939], ["O", "8j", 0.1537, 0.3075, 0.1986], ["F", "4i", 0.0956, 0, 0.9131]], "relaxed_in": "r²SCAN+U (U = 2.7 eV on Mo)", "starting_structure": "a calculated one from the Alexandria database"}, "values": {"neel_temperature_K": null, "mean_field_temperature_K": null, "curie_weiss_temperature_K": -4.9, "model_keeps_the_order": false, "magnon_bandwidth_meV": null, "mean_spins_with_what_they_induce_μB": {"Mo": 2.0}, "chief_couplings": [{"pair": "Mo–Mo", "distance_Å": 3.3, "neighbours": 1, "spins": "opposed", "J_meV": 5.01}, {"pair": "Mo–Mo", "distance_Å": 5.08, "neighbours": 2, "spins": "opposed", "J_meV": 0.07}, {"pair": "Mo–Mo", "distance_Å": 5.1, "neighbours": 1, "spins": "opposed", "J_meV": -2.36}, {"pair": "Mo–Mo", "distance_Å": 5.22, "neighbours": 2, "spins": "opposed", "J_meV": -3.18}, {"pair": "Mo–Mo", "distance_Å": 5.22, "neighbours": 4, "spins": "parallel", "J_meV": 0.79}, {"pair": "Mo–Mo", "distance_Å": 6.35, "neighbours": 2, "spins": "parallel", "J_meV": -0.47}, {"pair": "Mo–Mo", "distance_Å": 6.53, "neighbours": 1, "spins": "opposed", "J_meV": 0.09}]}, "ground_state": {"method": "r²SCAN+U", "program": "dft", "energy_above_hull_meV_per_atom": 26, "magnetic_order": "antiferromagnetic"}, "notes_on_the_results": {"notes": ["Some of its fitted couplings may be false, so none of these values can be relied on.", "They are fitted to E = −Σ J e·e over pairs of unit vectors, so a positive J favours parallel spins. There are 7 couplings, out to 6.5 Å, which take in those of longer bonds. The fit misses the energies by 0.03 meV per spin, where those energies span 15 meV per spin. One of the orders lies 5.1 meV per spin below the calculated order.", "All of one atom's couplings add up to: Mo +5.69 meV. In such a sum each counts as positive where it favours this order. In the model, parallel spins lie 3.5 meV per spin above this order, with the structure held.", "Cooled in UppASD, the model ends in another collinear order, 5.2 meV per spin below this order. That gain is 64.4% of the cooled state's energy. In that state the Mo–Mo pairs at 3.30 Å that are opposed in this order have a mean cosine of +1.00, and the Mo–Mo pairs at 5.08 Å that are opposed in this order have a mean cosine of +1.00.", "In a classical Monte Carlo (UppASD) the cooled state orders at 42 K, against 62 K in mean field. Since that state isn't the collinear order that was calculated, neither of its temperatures is given as a value.", "The fit has strong couplings of opposite signs at about 5.2 Å. They may stand in for a longer bond that it lacks, in which case its ordering temperature and magnons may be far off.", "The remaining notes are on the crystal's structure and ground state.", "A U works against bonds between atoms of Mo or W, and favours moments in their place. In this crystal, atoms of Mo or W have moments, and their polyhedra share edges or faces. Not all such neighbours really bond. But if these do, their moments, their couplings and the gap may be false, and a form with shorter bonds may be more stable. An oxide may also seem much more stable than it is: of 36 with such moments, the U lowered the energy above the hull in 28, and by over 100 meV per atom in 11."]}, "run_times": {"this_property": ["r²SCAN+U single point, 2 runs (14 atoms, 63 k-points, spin-polarised): 14 to 20 s each on 4 vCPUs (AMD EPYC).", "r²SCAN+U single point, 14 runs (28 atoms, 30 k-points, spin-polarised): 7 to 14 s each on 16 vCPUs (AMD EPYC), summing to 2.6 min.", "UppASD, classical Heisenberg Monte Carlo temperature scan with the model's ground state (2 spins and 13 couplings per cell, supercells of some thousands of spins): 40 s on 16 vCPUs (AMD EPYC).", "Together these used 54 vCPU-minutes."]}}